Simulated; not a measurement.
{"formula": "Hf8C3N3S2", "space_group": "P-3m1", "property": "electric field gradients and quadrupole couplings", "method": {"name": "r²SCAN", "program": "dft", "known_error": "In our tests on 74 crystals, 83 quadrupole couplings of various elements lay typically 10% from the measured ones, and within 25% four times in five, though small ones can be far off."}, "notes": ["The gradients are for atoms at rest. Vzz is the tensor's principal value of largest size. A coupling is the size of eQVzz/h, for the isotope's tabulated quadrupole moment Q (Stone, IAEA, INDC(NDS)-0833, 2021). A site's number counts its element's sites in the structure's order.", "Spin–orbit coupling is left out, which can move the gradients at and beside Hf. In our tests it moved some heavy elements' by next to nothing, and Bi's in Bi₂Se₃ by over half."], "caution": "Some of these results are doubtful; see the notes after them.", "structure": {"cell": {"a": 3.3, "c": 22.538}, "sites": [["Hf", "2c", 0, 0, 0.1713], ["Hf", "2c", 0, 0, 0.3335], ["Hf", "2d", "1/3", "2/3", 0.0572], ["Hf", "2d", "1/3", "2/3", 0.4409], ["C", "1a", 0, 0, 0], ["C", "2d", "1/3", "2/3", 0.8795], ["N", "1b", 0, 0, 0.5], ["N", "2d", "1/3", "2/3", 0.6112], ["S", "2d", "1/3", "2/3", 0.2539]], "relaxed_in": "r²SCAN", "starting_structure": "a calculated one from the Open Quantum Materials Database"}, "values": {"sites": {"Hf1": {"Vzz_1e21_V_per_m2": 8.78, "asymmetry": 0.0, "isotope": "177Hf", "quadrupole_coupling_size_MHz": 716, "highest_NQR_line_MHz": 153}, "Hf2": {"Vzz_1e21_V_per_m2": 1.15, "asymmetry": 0.0, "isotope": "177Hf", "quadrupole_coupling_size_MHz": 93.4, "highest_NQR_line_MHz": 20.0}, "Hf3": {"Vzz_1e21_V_per_m2": 1.61, "asymmetry": 0.0, "isotope": "177Hf", "quadrupole_coupling_size_MHz": 131, "highest_NQR_line_MHz": 28.1}, "Hf4": {"Vzz_1e21_V_per_m2": 3.71, "asymmetry": 0.0, "isotope": "177Hf", "quadrupole_coupling_size_MHz": 302, "highest_NQR_line_MHz": 64.7}, "C1": {"Vzz_1e21_V_per_m2": 0.72, "asymmetry": 0.0}, "C2": {"Vzz_1e21_V_per_m2": 0.67, "asymmetry": 0.0}, "N1": {"Vzz_1e21_V_per_m2": -1.0, "asymmetry": 0.0, "Vzz_axis": "along c", "isotope": "14N", "quadrupole_coupling_size_MHz": 0.497, "highest_NQR_line_MHz": 0.372}, "N2": {"Vzz_1e21_V_per_m2": -0.03}, "S": {"Vzz_1e21_V_per_m2": 4.6, "asymmetry": 0.0, "isotope": "33S", "quadrupole_coupling_size_MHz": 7.71, "highest_NQR_line_MHz": 3.86}}}, "ground_state": {"method": "r²SCAN", "program": "dft", "energy_above_hull_meV_per_atom": 100, "magnetic_order": "none"}, "notes_on_the_results": {"notes": ["At N2, a coarser mesh of k-points changes the gradient by 16%.", "By Löwdin's projections, N1's p orbital along the axis of Vzz holds 1.45 electrons, and the two across it 1.42 each on average; N2's p orbital along the axis of Vzz holds 1.41 electrons, and the two across it 1.40 each on average. These counts move charge from anions to cations, so they compare only between sites with like neighbours, and to about 0.03 electron. In our tests an imbalance of under 0.2 electron followed the gradient poorly.", "At Hf1, Hf2, Hf3, Hf4, C1, C2 and S, a coarser mesh of k-points may change the gradient by up to a quarter, or by 0.04 × 10²¹ V/m² where it is small.", "At N2 the asymmetry comes out as 0.00, with Vzz along c, and 14N's coupling and highest NQR line as 0.016 and 0.012 MHz. Only Vzz is given as a value, and it shows only that the gradient is near zero, since in a metal so small a one may be mostly the k-mesh's noise."]}, "run_times": {"this_property": ["r²SCAN single point with electric field gradients, 2 runs (16 atoms): 25 s (1,083 k-points) and 27 s (450 k-points) on 16 vCPUs (Intel Xeon).", "r²SCAN single point (16 atoms, 450 k-points): 27 s on 16 vCPUs (Intel Xeon).", "Together these used 21 vCPU-minutes."]}}